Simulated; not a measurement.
{"formula": "Pd7Pt3Cu2", "space_group": "P2/m", "property": "orbital make-up of the electronic states", "method": {"name": "r²SCAN, with Löwdin's projections of the states", "program": "our DFT code", "known_error": "In our tests on 61 crystals, our DFT code and VASP agreed within 0.05 eV on a centre and 1 point on a share nine times in ten, but another choice of orbitals often changes a share by 10 to 60% of itself, and typically moves a centre by 0.1 eV, or by 0.3 for an early metal's d and 0.7 for a metal's p."}, "notes": ["Our DFT code projects the states on free atoms' orbitals, made orthogonal by Löwdin's method, and our own script averages over energy, so counts and shares are approximate.", "A shell's centre is the mean energy of the middle 80% of its filled states, over all its element's atoms, and its marks are the means around their 10% and 90% points. Its count includes its share of the bonds, so a formally empty shell has one too.", "Energies are from the Fermi level, and states are counted down to −12 eV. A shell may have gaps between its marks, so its centre is a mean and needn't be a level. Weight in a distant band can pull a mark far out, and the centre too.", "Densities of states are of both spins, and are converged to about 5%, except beside narrow peaks and in dips. Those at the Fermi level are averaged over about 0.1 eV, so beside a steep edge they take in its tail.", "The rest of the states lies in shells that aren't named, such as most elements' outer s, or in no orbital, as between the atoms. Most metals' empty p shells aren't projected on, so their neighbours' counts and shares take in part of that weight.", "These states are calculated without spin–orbit coupling, which would split Pt 5d."], "caution": "The crystal's structure or ground state is in some doubt; see the notes after the results.", "values": {"filled_shells": {"Pd 4d": {"electrons_per_atom": 9.3, "centre_eV": -2.68, "lower_mark_eV": -4.9, "upper_mark_eV": -0.5}, "Pt 5d": {"electrons_per_atom": 9.0, "centre_eV": -2.98, "lower_mark_eV": -5.2, "upper_mark_eV": -0.5}, "Cu 3d": {"electrons_per_atom": 9.8, "centre_eV": -2.06, "lower_mark_eV": -3.7, "upper_mark_eV": -0.8}}, "states_at_the_fermi_level_per_eV_per_atom": 1.23, "mean_states_per_eV_per_atom_in_ranges_from_the_fermi_level": {"−1.5 to 0 eV": 1.78, "−0.3 to 0 eV": 1.59, "0 to 0.3 eV": 0.94, "0 to 1.5 eV": 0.44}, "shares_at_the_fermi_level_percent": {"Pd 4d": 60, "Pt 5d": 30, "Cu 3d": 4, "the rest": 7}, "states_at_the_fermi_level_per_eV_per_atom_of_its_element": {"Pd 4d": 1.25, "Pt 5d": 1.46, "Cu 3d": 0.3}}, "structure": {"cell": {"a": 4.947, "b": 2.69, "c": 13.333, "beta": 95.91}, "sites": [["Pd", "1a", 0, 0, 0], ["Pd", "2m", 0.2729, 0, 0.8293], ["Pd", "2n", 0.2272, 0.5, 0.1719], ["Pd", "2n", 0.2502, 0.5, 0.5008], ["Pt", "1e", 0.5, 0.5, 0], ["Pt", "2m", 0.4614, 0, 0.3393], ["Cu", "2n", 0.0438, 0.5, 0.6718]], "relaxed_in": "r²SCAN", "starting_structure": "a calculated one from the Alexandria database"}, "ground_state": {"method": "r²SCAN", "program": "our DFT code", "energy_above_hull_meV_per_atom": 94, "magnetic_order": "ferromagnetic", "kind_of_order_is_decided_in_this_method": false}, "notes_on_the_results": {"notes": ["Within 1.5 eV of the Fermi level the density of states, per eV and atom and averaged over about 0.1 eV, is highest (1.94) at the lower end of that range. Within 1.5 eV of the Fermi level it is lowest (0.26) at the upper end of that range.", "The remaining notes are on the crystal's structure and ground state.", "The magnetic order is undecided, since the lowest states are too close to rank with confidence. DFT often gives a metal weak moments that the real one lacks, so this one's may not be real.", "Spin–orbit coupling takes the ground state's largest spin moment from 0.25 to 0.04 μB."]}, "run_times": {"this_property": ["Our DFT code, r²SCAN single point with density of states (12 atoms, 273 k-points, 1,680-point k-mesh for the density of states, spin-polarised): 4.7 min on 16 vCPUs (Intel Xeon)."]}}